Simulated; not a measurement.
{"formula": "NaAlTeS", "space_group": "Cc", "property": "Bader charges", "method": {"name": "r²SCAN+rVV10, with Bader's analysis of the density", "program": "our DFT code", "known_error": "In our tests on over 100 crystals, our DFT code's and VASP's mean charges of an element differed by 0.01 e in the median, and by about 0.3 e at most, in perchlorates, where our DFT code's match a calculation with all the electrons."}, "notes": ["A Bader charge is not an oxidation state: in a salt it's usually smaller, and in an alloy it also counts how the atoms share the space.", "Our own script averages the atoms' charges, and gives any maximum of the density on a bond between two like atoms of a non-metal or metalloid to those atoms.", "The values leave out spin–orbit coupling.", "The remaining notes are on the crystal's structure and ground state.", "The gap in r²SCAN+rVV10 is typically 20 to 30% too narrow, by our tests."], "values": {"mean_charges_e": {"Na": 0.86, "Al": 2.2, "Te": -1.45, "S": -1.61}, "mean_basin_volumes_Å3": {"Na": 10.6, "Al": 6.5, "Te": 52.5, "S": 38.2}}, "structure": {"cell": {"a": 9.289, "b": 9.809, "c": 6.311, "beta": 131.45}, "sites": [["Na", "4a", 0, 0.1434, 0], ["Al", "4a", 0.0272, 0.3913, 0.4533], ["Te", "4a", 0.1652, 0.152, 0.6925], ["S", "4a", 0.1122, 0.4122, 0.1933]], "relaxed_in": "r²SCAN+rVV10", "starting_structure": "a calculated one from the Open Quantum Materials Database"}, "ground_state": {"method": "r²SCAN+rVV10", "program": "our DFT code", "energy_above_hull_meV_per_atom": 14, "magnetic_order": "none"}, "run_times": {"this_property": ["Our DFT code, r²SCAN+rVV10 single point with Bader charges (8 atoms, 180 k-points): 60 s on 4 vCPUs (Intel Xeon)."]}}